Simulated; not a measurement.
{"formula": "Li2ScNpO6", "space_group": "R3", "property": "orbital make-up of the electronic states", "method": {"name": "r²SCAN, with Löwdin's projections of the states", "program": "our DFT code", "known_error": "In our tests on 61 crystals, our DFT code and VASP agreed within 0.05 eV on a centre and 1 point on a share nine times in ten, but another choice of orbitals often changes a share by 10 to 60% of itself, and typically moves a centre by 0.1 eV, or by 0.3 for an early metal's d and 0.7 for a metal's p."}, "notes": ["Our DFT code projects the states on free atoms' orbitals, made orthogonal by Löwdin's method, and our own script averages over energy, so counts and shares are approximate.", "A shell's centre is the mean energy of the middle 80% of its filled states, over all its element's atoms, and its marks are the means around their 10% and 90% points. Its count includes its share of the bonds, so a formally empty shell has one too.", "What a shell has below the lowest energy that is counted, as in the 2s bands of N, O and F, is left out, so its count can be short.", "Energies are from the valence-band top, and states are counted down to −12 eV. A shell may have gaps between its marks, so its centre is a mean and needn't be a level. Weight in a distant band can pull a mark far out, and the centre too.", "In reality the 5f states of Np are much changed by spin–orbit coupling and by correlation, which are left out, so their figures are only a rough guide.", "The shares of the highest filled and the lowest empty state are means over any states that are degenerate with them. Those within 0.3 eV can differ, since a flatter band nearby can outweigh that state.", "The rest of the states lies in shells that aren't named, such as most elements' outer s, or in no orbital, as between the atoms. Most metals' empty p shells aren't projected on, so their neighbours' counts and shares take in part of that weight.", "The d shells of Sc and Np are wide enough to take in part of the neighbours' states, so their weight in the filled states can be too high.", "The remaining notes are on the crystal's structure and ground state.", "Where empty 5f levels set the gap, that in r²SCAN can be far narrower than a hybrid functional's, and we haven't tested it against measurement.", "With spin–orbit coupling a gap in r²SCAN is usually too narrow, so it needn't be nearer the real one than the gap without."], "values": {"filled_shells": {"Sc 3d": {"electrons_per_atom": 1.1, "centre_eV": -2.58, "lower_mark_eV": -3.9, "upper_mark_eV": -0.8}, "Np 6d": {"electrons_per_atom": 1.7, "centre_eV": -3.43, "lower_mark_eV": -4.0, "upper_mark_eV": -2.2}, "Np 5f": {"electrons_per_atom": 3.5, "centre_eV": -2.09, "lower_mark_eV": -3.2, "upper_mark_eV": -0.7}, "O 2p": {"electrons_per_atom": 4.7, "centre_eV": -2.05, "lower_mark_eV": -3.8, "upper_mark_eV": -0.4}}, "shares_within_0.3_eV_of_the_valence_band_top_percent": {"O 2p": 85, "Np 5f": 7, "Sc 3d": 1, "the rest": 7}, "shares_within_0.3_eV_of_the_conduction_band_bottom_percent": {"Np 5f": 99, "O 2p": 1}, "shares_of_the_highest_filled_state_percent": {"O 2p": 87, "Np 5f": 5, "Sc 3d": 1, "the rest": 7}, "shares_of_the_lowest_empty_state_percent": {"Np 5f": 99, "O 2p": 1}}, "structure": {"cell": {"a": 5.252, "c": 14.225}, "sites": [["Li", "3a", 0, 0, 0], ["Li", "3a", 0, 0, 0.4888], ["Sc", "3a", 0, 0, 0.2108], ["Np", "3a", 0, 0, 0.7072], ["O", "9b", 0.0334, 0.3383, 0.7832], ["O", "9b", 0.0374, 0.6829, 0.288]], "relaxed_in": "r²SCAN", "starting_structure": "a calculated one from the Alexandria database"}, "ground_state": {"method": "r²SCAN", "program": "our DFT code", "energy_above_hull_meV_per_atom": 67, "magnetic_order": "none"}, "run_times": {"this_property": ["Our DFT code, r²SCAN single point with density of states (10 atoms, 6×6×6 k-mesh, 13×13×13 k-mesh for the density of states): 28 s on 16 vCPUs (Intel Xeon)."]}}